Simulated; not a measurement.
{"formula": "Cu4SnP10", "space_group": "R3m", "property": "surface energy and band edges", "of": {"face": "(0 2 -2 1)", "terminations": ["Cu3P, with CuP3 at 0.39 Å beneath it as cut", "3 P, with Sn at 0.22 Å beneath it as cut"]}, "method": {"name": "r²SCAN on a slab, with HSE06 for the band edges that are marked so", "program": "dft", "known_error": "We haven't tested such a face's values against measurement."}, "notes": ["The surface stress is rough: in our test on one face of a metal, it went from 0.8 to 1.9 N/m with the mesh and the thickness.", "The cut breaks 5.7 Cu–P (2.23 to 2.26 Å), 4.6 P–P (2.18 to 2.20 Å), 2.3 Cu–Sn (2.93 Å) and 1.1 Sn–P (2.74 Å) bonds per nm², for the two new faces together.", "The slab's two sides differ, so its energy and stress are their means, and any pair of numbers is in the order of the terminations.", "The slab is bare and stoichiometric. A learned potential (PET-OMat) chose its cut and starting positions, from which r²SCAN relaxed it, with its middle held. A reconstruction may have been missed.", "The values leave out spin–orbit coupling."], "caution": "Some of these results are doubtful; see the notes after them.", "values": {"mean_surface_energy_J_per_m2": 0.88, "ionisation_energy_eV": null, "electron_affinity_eV": null, "mean_tensile_surface_stress_averaged_over_directions_N_per_m": 0.7, "outer_atoms_move_out_from_slab_middle_A": [{"Cu": {"least": -1.34, "greatest": -0.58}, "P": -0.73}, {"P": {"least": 0.14, "greatest": 0.34}}]}, "structure": {"cell": {"a": 7.276, "c": 17.762}, "sites": [["Cu", "3a", 0, 0, 0], ["Cu", "9b", 0.1632, 0.8368, 0.2067], ["Sn", "3a", 0, 0, 0.4279], ["P", "3a", 0, 0, 0.873], ["P", "9b", 0.1631, 0.8369, 0.832], ["P", "9b", 0.1647, 0.8353, 0.7092], ["P", "9b", 0.1713, 0.8287, 0.3326]], "relaxed_in": "r²SCAN", "starting_structure": "a calculated one from the Materials Project", "slab": {"atoms": 90, "thickness_A": 18.6, "surface_cell": {"a": 7.28, "b": 12.56, "gamma": 106.8}}}, "ground_state": {"method": "r²SCAN", "program": "dft", "energy_above_hull_meV_per_atom": 0, "magnetic_order": "none"}, "notes_on_the_results": {"notes": ["Once relaxed, the slab seems to have an electric field inside, which tilts its levels from one face to the other. So its levels are unreliable, and aren't given as values.", "Relaxing forms new P–P bonds of 2.18 Å in place of severed ones.", "It moves Cu atoms by up to 1.4 Å, so the values are of a face that has rearranged, and may no longer end as it was cut.", "The slab has no gap, because its faces have states of their own or charge passes between them. Moments or a larger reconstruction could open a gap and lower the energy.", "Another cut of this face gives 0.93 J/m², as the mean of its two sides.", "The remaining notes are on the crystal's structure and ground state.", "At its size, the gap in r²SCAN is typically 20 to 40% too narrow, by our tests, and can be under half the real one."]}, "run_times": {"this_property": ["The learned potential PET-OMat, first guess at the structure, which DFT may not use (15 atoms): 8 s on 4 vCPUs (AMD EPYC).", "The learned potential PET-OMat, screening and relaxations of candidate slabs, 5 runs (at most 128 atoms): from 46 s (1 face) to 7.6 min (12 faces) on 16 vCPUs, summing to 14 min.", "r²SCAN single point, 35 runs: from 16 s (45 atoms, 16 k-points, cell with vacuum) to 24 min (180 atoms, 20 k-points, cell with vacuum) on 16 vCPUs, summing to 1.8 h.", "r²SCAN single point, 7 runs: from 16 s (15 atoms, 96 k-points) to 3.2 min (15 atoms, 864 k-points) on 4 vCPUs, summing to 6.8 min.", "r²SCAN relaxation in a fixed cell, 15 runs (cell with vacuum): from 45 s (30 atoms, 25 k-points, 5 steps) to 16 min (180 atoms, 9 k-points, 10 steps) on 16 vCPUs (AMD EPYC), summing to 53 min.", "HSE06 single point with band energies (15 atoms, 4×4×4 k-mesh, bands at 2 k-points): 54 s on 16 vCPUs (AMD EPYC).", "r²SCAN single point with band energies (15 atoms, 4×4×4 k-mesh, bands at 1 k-point): 14 s on 4 vCPUs (AMD EPYC).", "r²SCAN single point with band energies, 3 runs (cell with vacuum): from 4.5 min (75 atoms, 48 k-points, bands at 17 k-points) to 23 min (180 atoms, 20 k-points, bands at 14 k-points) on 16 vCPUs (AMD EPYC), summing to 33 min.", "HSE06 single point, 4 runs (cell with vacuum): from 12 min (30 atoms, 9 k-points) to 1.8 h (60 atoms, 6 k-points) on 16 vCPUs (AMD EPYC), summing to 3.7 h.", "HSE06 single point, out of memory (120 atoms, 4 k-points, cell with vacuum): 21 s on 16 vCPUs (AMD EPYC).", "Together these used 115 vCPU-hours.", "These runs were for 7 cuts of its faces together."]}}